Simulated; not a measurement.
{"material": "amorphous SiO₂/largely crystalline HfO₂ with an oxide layer of 75% Gd and 25% Ge", "family": "dipole layers between amorphous silica and largely crystalline hafnia", "design": {"dopant": "Ge", "codopant": "Gd", "share": 75}, "added_cations_1e14_per_cm2": {"Gd": 5.44, "Ge": 1.81}, "method": "Learned potentials made this structure. NEP89 quenched the two films, and PET-MAD relaxed them, and then, with every mass set to 25 u, melted the middle of the stack at 5000 K, held it at 3200 K for 4.5 ps, cooled it to 1400 K in 9 ps and then to 100 K, and relaxed it. r²SCAN in VASP at 420 eV (PAW, Γ point, dipole correction) then relaxed it for up to 12 steps, towards 0.12 eV/Å. Atoms tagged 0 stayed where the potentials put them, and those tagged 2 moved as one body. A threshold shift is the vacuum step of a blank, which is the same stack with a layer of HfO₂, less this stack's. The learned potential is poor for open 4f shells, so it melted Y in place of Gd, and only the DFT relaxation tells the two apart. There Gd is trivalent, with its 4f electrons held in the core, so their levels are left out of the gap. Our DFT code has no PAW file of Eu, Gd or Yb with 4f in the core, so VASP calculated these cells. The undoped ones are our DFT code's.", "check_against_measurements": "This method missed its check: for six elements, differences between mean shifts were 0.32 V off, where 0.25 was allowed and predicting no change gives 0.44. That supports a large change's direction, and not its size. The other quantities are unchecked. Measured with Gd alone, in other stacks: about −0.35 V from a cap of unknown dose, though +0.11 V without the gate's silicon overlayer (Caraveo-Frescas et al., Applied Physics Letters, 2012). No measured shift was compared for Ge.", "limits": "There is no silicon channel, gate metal or fixed charge, and the layer was put at the interface by hand. The potentials have no explicit long-range electrostatics. PET-MAD's energies favour large dipoles more than r²SCAN's do, so it probably exaggerates differences between layers. The slab's free faces can set its gap. The melt's height is fixed by an assumed volume for each oxide, which the added thickness mostly repeats.", "note": "This is one small glass. Its step scatters from glass to glass by 0.6 to 1.2 V, depending on the layer, so only the mean of many is a prediction. A state's shares are of its weight inside VASP's PAW spheres, and another division would give other shares.", "zero_of_the_shifts": "The blank only adds HfO₂ to HfO₂, which should shift nothing, yet its vacuum step lies 0.26 ± 0.05 V from that of the stack with no layer, for an unknown cause. So the zero of these shifts is unsure by about that much, and those from the blank were mostly more negative than the measured ones.", "threshold_shift_of_all_cells_V": {"mean": -0.382, "standard_error": 0.074, "cells": 127, "mean_from_the_stack_with_no_layer": -0.122}, "r2SCAN": {"vacuum_step_hafnia_less_silica_eV": -1.147, "slab_gap_eV": 4.106, "highest_filled_state_shares": {"O": 0.91, "Si": 0.0, "Hf": 0.09, "Gd": 0.0, "Ge": 0.0}, "lowest_empty_state_shares": {"O": 0.11, "Si": 0.0, "Hf": 0.89, "Gd": 0.0, "Ge": 0.0}, "threshold_shift_V": 0.197, "largest_force_left_eV_per_angstrom": 0.456, "dopants": {"Gd": {"effective_coordination_number": 5.28, "oxygen_bond_angstrom": 2.316, "share_of_its_oxygens_on_Si": 0.48, "share_of_its_oxygens_on_Hf": 0.39}, "Ge": {"effective_coordination_number": 3.93, "oxygen_bond_angstrom": 1.76, "share_of_its_oxygens_on_Si": 0.25, "share_of_its_oxygens_on_Hf": 0.38}}, "Si_O_Si_bridges": 42, "oxygens_on_one_Si": 12, "O_O_bonds": 0}, "structure_from_the_learned_potentials": {"cell_angstrom": [10.5, 10.5, 29.0], "elements": "O O O O Si O O Si O O O Si O O Si O O Si O O O O O O O O O O Si O Si O Si O O Si O Si O O O O Si O Si O O Si O O Si Si Si O O Si O O O O O Si Si O Si Si O Si Si Si O O O O O O O O O O Hf Hf Hf Hf Hf O Hf O O Hf Hf O O O O O O O O Hf O O O Hf Hf O Hf O O Hf Hf O Hf O O Hf O O O O O O Hf O O Hf Hf Hf O O Hf Hf Hf O Hf O O O O O O O O O O Gd Gd Gd O O Ge O O O O O O O O Gd Gd Ge O Gd O", "tags": "010000101011000010001100101101100111011101101010101010001111111000110110212121212221211122121222221122121221111222212111122112112111222211111221111111111111111111111", "positions_angstrom": [[1.927, 1.31, 7.518], [8.274, 9.023, 12.56], [3.949, 4.829, 5.747], [0.362, 1.265, 5.397], [1.901, 1.433, 5.885], [4.692, 8.739, 5.263], [2.249, 8.211, 13.94], [2.369, 4.428, 5.877], [9.207, 2.475, 13.584], [0.579, 6.617, 7.321], [8.176, 5.989, 12.07], [2.757, 7.073, 14.924], [9.398, 4.539, 7.098], [5.057, 4.369, 7.948], [8.849, 8.543, 5.943], [2.846, 0.21, 5.371], [9.814, 0.786, 11.425], [0.757, 1.27, 8.635], [10.086, 7.746, 5.222], [2.122, 8.178, 5.742], [7.857, 0.24, 14.831], [8.848, 4.046, 10.583], [7.41, 8.107, 5.31], [7.438, 3.297, 8.323], [5.615, 2.532, 9.961], [5.612, 6.641, 6.557], [4.808, 7.974, 9.459], [0.809, 9.229, 12.031], [5.364, 5.053, 6.517], [1.47, 5.892, 12.291], [4.449, 2.935, 12.646], [6.166, 9.104, 7.381], [8.04, 3.655, 6.846], [3.648, 4.174, 12.012], [0.327, 5.116, 9.473], [8.694, 8.152, 9.13], [9.86, 1.13, 7.83], [10.328, 1.893, 12.557], [4.209, 1.515, 11.749], [0.502, 2.671, 9.344], [2.357, 2.89, 5.324], [7.519, 9.019, 9.884], [7.99, 5.466, 10.56], [6.804, 4.389, 6.036], [3.027, 5.622, 12.449], [1.598, 4.3, 7.333], [3.647, 9.328, 11.415], [5.981, 8.136, 6.073], [6.496, 0.318, 11.519], [1.528, 5.65, 5.122], [5.332, 1.065, 10.598], [9.491, 1.085, 6.243], [6.099, 3.797, 9.089], [8.904, 10.156, 5.791], [3.611, 9.394, 7.569], [0.962, 7.053, 5.804], [6.059, 3.02, 12.963], [9.958, 8.767, 9.939], [8.49, 6.584, 9.495], [1.146, 0.152, 9.72], [6.492, 4.995, 10.126], [7.092, 9.273, 11.444], [4.503, 8.042, 11.069], [8.875, 8.168, 7.517], [4.966, 9.235, 8.46], [0.256, 5.11, 7.836], [3.91, 6.652, 11.592], [10.445, 3.78, 10.346], [3.306, 9.262, 5.97], [0.132, 9.981, 10.802], [5.068, 0.113, 9.334], [8.444, 2.309, 6.023], [2.513, 6.602, 23.816], [2.373, 0.205, 20.206], [2.509, 1.353, 23.818], [0.803, 7.718, 18.622], [6.011, 9.042, 23.874], [7.668, 4.024, 18.759], [4.258, 1.392, 21.864], [6.884, 8.1, 14.996], [9.511, 5.231, 22.344], [4.261, 2.645, 23.448], [0.762, 7.894, 23.446], [9.705, 3.699, 18.231], [7.76, 7.895, 23.446], [1.33, 9.442, 16.437], [0.851, 6.141, 19.69], [9.682, 10.489, 20.132], [7.76, 1.395, 21.863], [0.761, 2.644, 23.447], [0.7, 1.358, 19.733], [2.512, 9.042, 23.878], [6.204, 0.28, 20.218], [0.762, 4.116, 22.058], [0.757, 1.393, 21.862], [2.511, 3.794, 23.876], [9.51, 6.599, 23.816], [7.758, 6.644, 21.861], [8.658, 3.409, 16.36], [3.135, 10.218, 16.409], [6.009, 6.601, 23.816], [9.511, 3.79, 23.869], [4.502, 4.521, 17.515], [2.513, 10.481, 22.349], [10.456, 8.095, 16.858], [6.011, 1.352, 23.818], [6.011, 5.231, 22.345], [5.631, 2.474, 16.189], [9.41, 5.585, 20.077], [8.075, 9.855, 19.052], [4.22, 1.006, 19.672], [7.76, 9.368, 22.058], [6.011, 10.481, 22.348], [9.512, 9.039, 23.869], [6.012, 3.793, 23.873], [7.471, 6.188, 19.548], [4.259, 6.642, 21.859], [7.762, 1.238, 18.37], [8.961, 9.211, 17.438], [2.658, 5.412, 20.243], [7.291, 8.097, 19.432], [4.261, 4.115, 22.059], [4.26, 7.893, 23.446], [4.246, 0.005, 17.979], [2.912, 2.597, 19.345], [7.761, 2.645, 23.447], [7.424, 2.248, 19.956], [6.734, 3.942, 16.892], [4.261, 9.366, 22.059], [4.196, 10.306, 14.718], [4.13, 4.256, 19.451], [5.866, 6.791, 15.94], [9.512, 10.48, 22.346], [0.765, 9.367, 22.06], [2.511, 5.23, 22.346], [7.76, 4.117, 22.057], [5.477, 2.714, 19.652], [6.475, 5.074, 15.152], [5.832, 5.323, 20.231], [0.911, 4.62, 18.438], [0.917, 1.196, 13.547], [9.511, 1.348, 23.819], [0.76, 6.642, 21.862], [9.589, 2.724, 20.022], [0.144, 1.894, 17.854], [5.891, 1.204, 14.506], [2.642, 10.202, 13.014], [10.493, 1.756, 15.598], [0.972, 3.777, 15.674], [3.941, 7.499, 15.97], [8.182, 9.114, 14.389], [6.719, 6.133, 17.568], [3.817, 2.524, 14.066], [1.398, 6.571, 15.731], [5.952, 8.207, 11.82], [2.306, 1.467, 16.199], [9.724, 5.513, 14.156], [9.707, 8.349, 14.767], [3.377, 5.757, 14.113], [10.469, 7.302, 12.85], [7.954, 4.314, 13.515], [0.093, 5.285, 15.631], [0.455, 3.209, 11.781], [3.267, 3.347, 15.98], [9.679, 6.007, 16.94]]}, "structure_after_r2SCAN": {"cell_angstrom": [10.5, 10.5, 29.0], "elements": "O O O O Si O O Si O O O Si O O Si O O Si O O O O O O O O O O Si O Si O Si O O Si O Si O O O O Si O Si O O Si O O Si Si Si O O Si O O O O O Si Si O Si Si O Si Si Si O O O O O O O O O O Hf Hf Hf Hf Hf O Hf O O Hf Hf O O O O O O O O Hf O O O Hf Hf O Hf O O Hf Hf O Hf O O Hf O O O O O O Hf O O Hf Hf Hf O O Hf Hf Hf O Hf O O O O O O O O O O Gd Gd Gd O O Ge O O O O O O O O Gd Gd Ge O Gd O", "tags": "010000101011000010001100101101100111011101101010101010001111111000110110212121212221211122121222221122121221111222212111122112112111222211111221111111111111111111111", "positions_angstrom": [[1.927, 1.31, 7.518], [8.195, 8.982, 12.562], [3.949, 4.829, 5.747], [0.362, 1.265, 5.397], [1.901, 1.433, 5.885], [4.692, 8.739, 5.263], [2.15, 8.326, 14.166], [2.369, 4.428, 5.877], [8.936, 2.284, 13.363], [0.579, 6.617, 7.321], [8.168, 6.016, 12.006], [2.612, 6.995, 14.924], [9.398, 4.539, 7.098], [5.057, 4.369, 7.948], [8.849, 8.543, 5.943], [2.846, 0.21, 5.371], [9.697, 0.691, 11.223], [0.757, 1.27, 8.635], [10.086, 7.746, 5.222], [2.122, 8.178, 5.742], [7.962, 0.092, 14.858], [8.811, 4.051, 10.52], [7.41, 8.107, 5.31], [7.438, 3.297, 8.323], [5.626, 2.507, 9.949], [5.612, 6.641, 6.557], [4.793, 7.966, 9.432], [0.773, 9.176, 12.011], [5.364, 5.053, 6.517], [1.482, 5.887, 12.267], [4.29, 2.795, 12.684], [6.166, 9.104, 7.381], [8.04, 3.655, 6.846], [3.566, 4.094, 12.074], [0.318, 5.122, 9.475], [8.664, 8.118, 9.115], [9.86, 1.13, 7.83], [10.13, 1.797, 12.384], [4.095, 1.469, 11.644], [0.532, 2.681, 9.328], [2.357, 2.89, 5.324], [7.519, 9.016, 9.874], [7.951, 5.465, 10.514], [6.804, 4.389, 6.036], [3.042, 5.601, 12.403], [1.598, 4.3, 7.333], [3.565, 9.234, 11.45], [5.981, 8.136, 6.073], [6.43, 0.283, 11.531], [1.528, 5.65, 5.122], [5.297, 1.057, 10.585], [9.491, 1.085, 6.243], [6.086, 3.778, 9.087], [8.904, 10.156, 5.791], [3.611, 9.394, 7.569], [0.962, 7.053, 5.804], [5.889, 2.845, 13.009], [9.956, 8.631, 9.948], [8.41, 6.544, 9.402], [1.13, 0.092, 9.67], [6.449, 4.967, 10.146], [7.043, 9.245, 11.423], [4.451, 7.996, 11.038], [8.875, 8.168, 7.517], [4.966, 9.235, 8.46], [0.256, 5.11, 7.836], [3.927, 6.537, 11.443], [10.409, 3.771, 10.312], [3.306, 9.262, 5.97], [0.127, 9.896, 10.748], [5.064, 0.103, 9.321], [8.444, 2.309, 6.023], [2.084, 6.298, 23.578], [1.981, 0.12, 19.944], [2.079, 1.049, 23.581], [0.211, 7.383, 18.659], [5.581, 8.738, 23.637], [7.314, 3.748, 18.539], [3.828, 1.089, 21.627], [6.748, 7.977, 14.98], [9.082, 4.927, 22.107], [3.832, 2.342, 23.211], [0.333, 7.591, 23.208], [9.327, 3.327, 17.965], [7.33, 7.591, 23.208], [1.195, 8.924, 16.682], [0.426, 5.738, 19.544], [9.186, 10.109, 19.921], [7.331, 1.091, 21.626], [0.332, 2.341, 23.209], [0.141, 0.914, 19.502], [2.082, 8.739, 23.64], [5.789, 0.02, 19.977], [0.333, 3.812, 21.82], [0.328, 1.09, 21.625], [2.082, 3.49, 23.638], [9.08, 6.295, 23.579], [7.329, 6.341, 21.624], [8.303, 3.159, 16.104], [2.974, 9.619, 16.221], [5.58, 6.298, 23.579], [9.082, 3.487, 23.632], [4.346, 4.428, 17.317], [2.084, 10.177, 22.112], [10.193, 7.757, 16.793], [5.581, 1.049, 23.581], [5.581, 4.928, 22.108], [5.354, 2.247, 16.151], [9.0, 5.24, 19.93], [7.63, 9.546, 18.75], [3.864, 0.804, 19.404], [7.331, 9.064, 21.821], [5.582, 10.178, 22.111], [9.082, 8.735, 23.632], [5.582, 3.489, 23.635], [7.131, 5.939, 19.374], [3.829, 6.339, 21.622], [7.351, 0.946, 18.134], [8.636, 8.898, 17.226], [2.271, 5.031, 20.008], [6.851, 7.834, 19.236], [3.831, 3.812, 21.821], [3.831, 7.59, 23.209], [3.972, -0.268, 17.767], [2.89, 2.381, 18.532], [7.332, 2.342, 23.209], [7.037, 1.954, 19.743], [6.409, 3.796, 16.693], [3.832, 9.062, 21.822], [4.248, 10.082, 14.662], [3.866, 4.072, 19.202], [5.636, 6.615, 15.765], [9.083, 10.177, 22.109], [0.335, 9.064, 21.822], [2.082, 4.927, 22.108], [7.331, 3.814, 21.82], [5.12, 2.513, 19.632], [6.265, 4.929, 14.966], [5.477, 5.108, 20.0], [0.495, 4.211, 18.307], [0.689, 1.086, 13.364], [9.082, 1.045, 23.581], [0.33, 6.338, 21.624], [9.171, 2.356, 19.771], [-0.213, 1.536, 17.628], [5.864, 1.003, 14.492], [2.596, 10.302, 13.05], [10.131, 1.381, 15.337], [0.754, 3.417, 15.618], [3.758, 7.455, 16.035], [8.093, 8.93, 14.39], [6.524, 5.966, 17.356], [3.555, 2.243, 13.999], [1.304, 6.288, 15.626], [5.912, 8.163, 11.774], [1.971, 0.766, 15.797], [9.711, 5.267, 13.974], [9.611, 8.116, 14.679], [3.457, 5.903, 14.016], [10.311, 7.186, 12.689], [7.819, 4.207, 13.416], [0.022, 4.989, 15.471], [0.329, 3.151, 11.749], [2.976, 2.674, 16.174], [9.501, 5.696, 16.723]]}, "run_times": ["melt and quench of 2 cells with the learned potential PET-MAD, 64 runs (165 atoms): 3,140 to 6,475 s each on 4 vCPUs (AMD EPYC, Intel Xeon).", "r²SCAN relaxation in VASP, 128 runs (165 atoms): 1,196 to 7,557 s each on 16 vCPUs (AMD EPYC, Intel Xeon).", "HSE06 single point in VASP, 4 runs (165 atoms): 1,632 to 2,377 s each on 16 vCPUs (AMD EPYC)."]}